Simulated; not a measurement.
{"formula": "Si2BAs", "space_group": "I-42d", "property": "Bader charges", "method": {"name": "r²SCAN, with Bader's analysis of the density", "program": "our DFT code", "known_error": "In our tests on over 100 crystals, our DFT code's and VASP's mean charges of an element differed by 0.01 e in the median, and by about 0.3 e at most, in perchlorates, where our DFT code's match a calculation with all the electrons."}, "notes": ["A Bader charge is not an oxidation state: in a salt it's usually smaller, and in an alloy it also counts how the atoms share the space.", "Our own script averages the atoms' charges, and gives any maximum of the density on a bond between two like atoms of a non-metal or metalloid to those atoms."], "caution": "The crystal's structure or ground state is in some doubt; see the notes after the results.", "structure": {"cell": {"a": 5.085, "c": 10.044}, "sites": [["Si", "8d", 0.188, 0.25, 0.125], ["B", "4a", 0, 0, 0], ["As", "4b", 0, 0, 0.5]], "relaxed_in": "r²SCAN", "starting_structure": "a calculated one from the Alexandria database"}, "values": {"mean_charges_e": {"Si": 1.75, "B": -2.08, "As": -1.43}, "mean_basin_volumes_Å3": {"Si": 10.2, "B": 18.1, "As": 26.3}}, "ground_state": {"method": "r²SCAN", "program": "our DFT code", "energy_above_hull_meV_per_atom": 20, "magnetic_order": "none"}, "notes_on_the_results": {"notes": ["The remaining notes are on the crystal's structure and ground state.", "In r²SCAN, a gap as narrow as this crystal's is often half the real one, or less."]}, "run_times": {"this_property": ["Our DFT code, r²SCAN single point with Bader charges (8 atoms, 288 k-points): 12 s on 4 vCPUs (Intel Xeon)."]}}